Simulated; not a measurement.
{"formula": "Sr2ZnN2", "space_group": "I4/mmm", "property": "Bader charges", "method": {"name": "r²SCAN, with Bader's analysis of the density", "program": "our DFT code", "known_error": "In our tests on over 100 crystals, our DFT code's and VASP's mean charges of an element differed by 0.01 e in the median, and by about 0.3 e at most, in perchlorates, where our DFT code's match a calculation with all the electrons."}, "notes": ["A Bader charge is not an oxidation state: in a salt it's usually smaller, and in an alloy it also counts how the atoms share the space.", "Our own script averages the atoms' charges, and gives any maximum of the density on a bond between two like atoms of a non-metal or metalloid to those atoms.", "The remaining notes are on the crystal's structure and ground state.", "The gap in r²SCAN is typically 20 to 30% too narrow, by our tests."], "values": {"mean_charges_e": {"Sr": 1.46, "Zn": 0.52, "N": -1.72}, "mean_basin_volumes_Å3": {"Sr": 18.5, "Zn": 20.2, "N": 18.8}}, "structure": {"cell": {"a": 3.853, "c": 12.778}, "sites": [["Sr", "4e", 0, 0, 0.3415], ["Zn", "2a", 0, 0, 0], ["N", "4e", 0, 0, 0.1424]], "relaxed_in": "r²SCAN", "starting_structure": "a measured one from the Crystallography Open Database"}, "ground_state": {"method": "r²SCAN", "program": "our DFT code", "energy_above_hull_meV_per_atom": 0, "magnetic_order": "none"}, "run_times": {"this_property": ["Our DFT code, r²SCAN single point with Bader charges (5 atoms, 400 k-points): 6 s on 4 vCPUs (Intel Xeon)."]}}